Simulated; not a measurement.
{"step": "Al(CH3)3Br* → Al(CH3)3* + Br*", "covered_by": "C*, 12 in the cell, or 8.6 a nm²", "face": "Al₃Ta(110)", "about": "Part of a network of reactions for the thermal atomic layer deposition of Al3Ta on itself. The slab was cut from the crystal at rev-vdW-DF2's lattice (a = 3.846, c = 8.550 Å), and is 8.1 Å thick, with its lowest 57% of atoms held and Al outermost. In rev-vdW-DF2 it had the lowest surface energy of 23 endings of 9 low-index faces that aren't polar, each in its smallest cell, at chemical potentials midway between those of the film's equilibria with its two neighbouring solids. In rev-vdW-DF2's tests of this slab with Cl, CO and an adatom, a finer k-mesh than the energies' moved an energy of adsorption by up to 0.01 eV (0.7%), a wider cell (where the site was the same) by 0.01 eV (0.6%), and more held layers by 0.04 eV (2.3%), where the percentages are of those energies' mean size.", "method": "Plane-wave PAW DFT in our DFT code. rev-vdW-DF2 made the structures and vibrations, from starts that learned potentials proposed, and r²SCAN+rVV10, optB88-vdW and RPBE are single points on those structures. optB88-vdW is close kin to rev-vdW-DF2, so their agreement shows little. RPBE has no dispersion, so it binds large fragments too weakly, to the slab and to each other. A star marks what is adsorbed. Energies are electronic, with no zero-point energy unless they say so. PET-MAD ran with D3 dispersion. The slab is Al66Ta18, with its lowest 48 atoms held, in a cell of 1.40 nm² by 27.5 Å, with a dipole correction. Its k-mesh is 2×2 shifted for structures and 3×3 for energies, which are extrapolated from a Gaussian smearing of 0.2 eV. Each energy had a search for lower electronic states. rev-vdW-DF2's also tested for a magnet, and the other methods have spin only where it found one. In a bond or a structure the slab's atoms are marked (s) and the layer's (l), and z is from the slab's highest atom under the layer alone. Atoms count as bonded within 1.22 times the sum of their covalent radii plus 0.1 Å, and hollows of different stacking aren't told apart. Wavenumbers are with the slab held still, so by the reduced mass the stretch of a bond to one of its atoms is too low, by up to about half where that atom is much the lighter. The layer is held still too, so the stretch of a heavy atom's bond to one of its light atoms can be several times too low. The layer's copies are spectators, and whatever the equation names is added to them. Every structure has that same count, which stay whole on the slab but are arranged anew, and its energy is taken against the layer alone, as its own search arranged it, which needn't be the lowest way. What is added can squeeze the spectators into the rest of a small cell, which can cost more than on a wide face at this coverage. Only a metal atom that is added, bare or in a complex, may bond to spectators, and not if one of its ligands is their like. Any other bond to one counts as another species, and so as another step. Whether such a layer would form, or last at a process's temperature, isn't tested here. Each reactant and product is at its lowest found, in a cell of its own with the whole layer.", "the_layer_alone_in_rev-vdW-DF2": {"copies_by_their_bonds": {"C to 4 Al and 1 Ta": 6, "C to 3 Al and 1 Ta": 3, "C to 4 Al and 2 Ta": 1, "C to 5 Al and 2 Ta": 1, "C to 5 Al and 1 Ta": 1}, "copies_under_a_slab_atom": 8, "it_rebuilds_the_face": "It moves atoms of the slab by up to about 1.7 Å."}, "search": "The learned potential PET-MAD began 18 scans and 40 guesses with the bonds half made, tried tops in 80 further arrangements of the spectators, and refined the lowest. DFT tried 2 of its lowest paths, and a lower one may exist. Moves between sites, of the spectators too, are taken to be faster than the step.", "known_errors": ["Against 15 barriers of small molecules on Ru, Rh, Ir and NiAl, derived from measurements (three are those of functionals that match molecular beams, one of them RPBE), the mean absolute error was 0.41 eV (46% of the mean size) in rev-vdW-DF2, 0.50 (55%) in r²SCAN+rVV10, 0.35 (39%) in optB88-vdW and 0.16 (18%) in RPBE. On average rev-vdW-DF2 put the 7 from the gas 0.56 eV (77%) too low, the 5 splittings on the surface 0.29 eV (31%) too low and the 3 recombinations 0.28 eV (22%) too high. In rev-vdW-DF2, 29 differences between them of over 0.2 eV (0.87 on average) were 58% off, and 86% had the right sign. So rev-vdW-DF2 missed our pass mark (0.2 eV and 25%, with differences under 50% off and 85% right in sign). RPBE met it. Trends between faces are barely tested. No measured case had a halogen, a precursor or a large ligand, or was on Mo or a silicide.", "In all 26 whole reactions that were checked against tabulated enthalpies (of metal halides, carbonyls and RuO₄), all four methods put the way from the gaseous precursor to the film too far uphill, by a mean 1.6 to 1.9 eV a molecule (47% to 57% of the mean size). Their spread doesn't show this error, and how it's shared among the steps is unknown.", "That check is of clean faces. Among spectators only two values were checked, water's binding among O on Ru and CO's barrier to burning among O on Rh (with 0.44 of a layer, against the measured 0.5), and the mean absolute error was 0.18 eV (20% of the mean size) in rev-vdW-DF2, 0.33 (37%) in r²SCAN+rVV10, 0.18 (21%) in optB88-vdW and 0.27 (30%) in RPBE. These are too few for a pass.", "A lower arrangement may exist. A fragment that is no step's reactant has seldom had such a start.", "Of 161 random states and tops on covered faces, a search twice as long from another seed found one lower by over 0.1 eV for 29 (18%), by 1.12 eV at most, and only a higher one for 25. It found one for 1 of the 2 that had none.", "In 14 random cases with no spin in the narrower cells, VASP's r²SCAN+rVV10 gave the saddles' heights over their two ends within 0.008 eV of this program's on average (1.0% of their mean size), and 0.04 eV at worst."], "outcome": "The top is a saddle that was converged on DFT's forces, with a negative curvature along its mode. DFT relaxations from its two sides gave the structures before and after it. Those could stop at 0.05 eV/Å, so either may be a shelf and no true minimum.", "top_above_the_reactants_eV": {"covered": {"rev-vdW-DF2": 0.64, "r²SCAN+rVV10": 0.77, "optB88-vdW": 0.64, "RPBE": 0.94, "range": "0.30 eV, 40% of their mean size (0.13 eV without RPBE)"}}, "top_above_the_products_eV": {"covered": {"rev-vdW-DF2": 1.55, "r²SCAN+rVV10": 1.78, "optB88-vdW": 1.49, "RPBE": 1.54, "range": "0.29 eV, 18% of their mean size (0.29 eV without RPBE)"}}, "reaction_energy_eV": {"covered": {"r²SCAN+rVV10": -1.01, "optB88-vdW": -0.86, "RPBE": -0.61, "signs": "agree"}}, "rates": {"about": "By transition-state theory, at kT/h over the highest in free energy of the top and the two sides, with no tunnelling, diffusion or count of equivalent paths. Where two fragments meet, a constant is per site, and is to be multiplied by both coverages. The adsorbate's atoms vibrate harmonically on a rigid slab, with imaginary modes and those under 50 cm⁻¹ raised to that, which understates the entropy of what is loosely bound. They leave out the layer's own vibrations and the entropy of its arrangements.", "°C": [200, 300, 400], "forward": {"rev-vdW-DF2_zero_point_change_to_the_top_eV": -0.05, "rev-vdW-DF2_prefactor_over_the_top_at_300_°C_per_s": "3.7e+13", "log10_rate_constant_per_s": {"rev-vdW-DF2": [7.2, 8.4, 9.2], "r²SCAN+rVV10": [5.8, 7.2, 8.2], "optB88-vdW": [7.3, 8.4, 9.2], "RPBE": [4.1, 5.8, 7.0], "range": [3.2, 2.6, 2.2], "range_without_RPBE": [1.5, 1.2, 1.0]}}, "backward": {"rev-vdW-DF2_zero_point_change_to_the_top_eV": -0.03, "rev-vdW-DF2_prefactor_over_the_top_at_300_°C_per_s": "1.3e+14", "log10_rate_constant_per_s": {"rev-vdW-DF2": [-2.1, 0.7, 2.8], "r²SCAN+rVV10": [-4.6, -1.3, 1.0], "optB88-vdW": [-1.6, 1.2, 3.2], "RPBE": [-2.1, 0.8, 2.8], "range": [3.0, 2.5, 2.2], "range_without_RPBE": [3.0, 2.5, 2.2]}}}, "in_rev-vdW-DF2": {"apart": {"Al(CH3)3Br*": "Br to 1 Al; C to 1 Al", "Al(CH3)3*": "Al to 2 Al; C to 1 Al; Al to a spectator's C", "Br*": "Br to 2 Al"}, "along_the_path": {"before": {"eV_against_the_top_on_the_structures_mesh": -0.63, "parting_Al1–Br2_Å": 2.49, "bonded": "Br to 1 Al; C to 1 Al"}, "top": {"eV_against_the_top_on_the_structures_mesh": 0.0, "parting_Al1–Br2_Å": 4.04, "bonded": "Br to 1 Al; C to 1 Al"}, "after": {"eV_against_the_top_on_the_structures_mesh": -1.31, "parting_Al1–Br2_Å": 4.9, "bonded": "Al to 2 Al and 1 Ta; Br to 2 Al; C to 1 Al (×2); Al to a spectator's C"}}, "at_the_top": {"bonds_to_the_slab_Å": {"Br2–Al(s)": [2.38], "C7–Al(s)": [2.51]}, "own_bonds_Å": {"Al1–C3": 1.96, "Al1–C7": 2.01, "Al1–C11": 1.97}, "bader_charge_e": "not given, as its basins were doubtful", "work_function_eV": {"the_layer_alone": 4.16, "with_it": 4.06}, "wavenumbers_cm-1": "45i 9 25 38 47 56 63 89 100 119 151 167 173 186 361 491 506 558 594 611 661 671 718 794 1036 1174 1182 1384 1390 1391 1396 1411 1421 2794 2898 2911 2924 2972 2974 2996 3001 3010", "to_the_nearest_spectators_Å": ["H8–C(l) 2.89", "H6–C(l) 3.04", "Br2–C(l) 3.36"], "structure_Å": "Al1 0.00 0.00 2.18; Br2 -3.95 -0.48 1.46; C3 -0.88 1.75 2.24; H4 -1.72 1.77 2.96; H5 -0.17 2.55 2.49; H6 -1.30 1.99 1.25; C7 1.87 -0.06 1.46; H8 1.94 -1.03 0.92; H9 2.03 0.86 0.84; H10 2.71 -0.07 2.18; C11 -0.63 -1.69 2.95; H12 0.20 -2.38 3.15; H13 -1.34 -2.22 2.29; H14 -1.17 -1.51 3.90; Al(s) -3.33 -0.37 -0.84; Al(s) 2.25 -0.16 -1.03; C(l) 3.10 -1.79 -1.62; C(l) -2.28 3.02 -1.44; C(l) -5.15 0.10 -1.63"}}, "notes": ["The clean face's top is no saddle."], "doubts": ["Some of these results are doubtful; see the notes after them."], "notes_on_the_results": {"doubts": ["Al(CH3)3Br*, with the layer, moves an atom of the slab by about 1.84 Å, so it doesn't simply lie on the face as that was cut.", "Al(CH3)3*, with the layer, moves an atom of the slab by about 2.13 Å, so it doesn't simply lie on the face as that was cut.", "In rev-vdW-DF2 2 of 4 starts of Al(CH3)3* didn't stay as they were. The lowest of those became Al(CH3)* + 2 CH3*, 0.90 eV below the given state, which may be short-lived.", "On PET-MAD 44 of 112 starts of Al(CH3)3* broke up, so it may split where it reaches the slab, as most of those starts put it in a ready hole in the layer. Its state is only the lowest that stayed whole.", "Br*, with the layer, moves an atom of the slab by about 1.6 Å, so it doesn't simply lie on the face as that was cut.", "The top, with the layer, moves an atom of the slab by about 1.79 Å, so it doesn't simply lie on the face as that was cut.", "The top is taken against the reactant's rearranged layer too."]}, "run_times": ["a search for a fragment's layers with the learned potential PET-MAD (102 atoms): 2,537 s on 16 vCPUs (AMD EPYC).", "anneals by molecular dynamics, and relaxations with a learned potential, and not DFT (96 atoms): 113 s on one shared H100.", "relaxations with a learned potential, and not DFT (96 atoms): 2 s on one shared H100.", "rev-vdW-DF2 relaxation of a slab in our DFT code, 5 runs (96 atoms): 107 to 144 s each on 16 vCPUs (AMD EPYC).", "rev-vdW-DF2 single point on a slab in our DFT code, with a search for lower electronic states, 6 runs (96 to 110 atoms): 41 to 458 s each on 16 vCPUs (AMD EPYC, Intel Xeon).", "a search for a fragment's poses with the learned potential PET-MAD (98 atoms): 306 s on 16 vCPUs (AMD EPYC).", "a search for a step's saddles with the learned potential PET-MAD, 2 runs (98 to 110 atoms): 2,400 to 2,935 s each on 16 vCPUs (AMD EPYC, Intel Xeon).", "a search for a fragment's poses among spectators with the learned potential PET-MAD (110 atoms): 966 s on 16 vCPUs (AMD EPYC).", "rev-vdW-DF2 search for a saddle and its ends in our DFT code, with the learned potential PET-MAD choosing the steps (110 atoms): 1,659 s on 16 vCPUs (AMD EPYC).", "r²SCAN+rVV10 single point on a slab in our DFT code, with a search for lower electronic states, 3 runs (96 to 110 atoms): 356 to 384 s each on 16 vCPUs (Intel Xeon).", "optB88-vdW single point on a slab in our DFT code, with a search for lower electronic states, 3 runs (96 to 110 atoms): 86 to 359 s each on 16 vCPUs (AMD EPYC, Intel Xeon).", "RPBE single point on a slab in our DFT code, with a search for lower electronic states, 3 runs (96 to 110 atoms): 47 to 101 s each on 16 vCPUs (AMD EPYC, Intel Xeon).", "rev-vdW-DF2 force constants of an adsorbate by finite differences in our DFT code, 3 runs (110 atoms): 480 to 777 s each on 16 vCPUs (AMD EPYC, Intel Xeon)."]}